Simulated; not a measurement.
{"formula": "K2Sb2(SO4)F6", "space_group": "P2_1/c", "property": "relaxed structure and formation energy", "method": {"name": "r²SCAN", "program": "dft", "known_error": "On oxides and halides in our tests, it missed measured formation enthalpies by 0.07 eV per atom and volumes by 1% on average. Its competing phases and elements may have used any of our builds. Put on one zero, their energies agreed within 0.13 meV per atom in nine of ten, but about one magnetic run in fifty ended in another state."}, "notes": ["The values with spin–orbit coupling rest on a further run, with no atom moved. All the others leave it out.", "The hull is built from a list of measured and predicted phases of these elements, in the same method. Most of those were relaxed by a learned potential and then loosely by DFT, which in a few left the potential's cell as it was.", "A label such as K1 counts that element's sites, in the structure's order.", "Our list of phases has no other structure of this formula, so none was compared.", "The gap in r²SCAN is typically 20 to 30% too narrow, by our tests."], "values": {"formation_energy_eV_per_atom": -2.307, "energy_above_hull_meV_per_atom": 0, "cohesive_energy_eV_per_atom": 4.07, "band_gap_eV": 4.92, "gap_is_direct": true, "least_direct_gap_eV": 4.92, "density_g_per_cm3": 3.62, "volume_Å3_per_atom": 16.26, "magnetic_order": "none", "formation_energy_with_spin_orbit_eV_per_atom": -2.301, "band_gap_with_spin_orbit_eV": 4.87, "least_direct_gap_with_spin_orbit_eV": 4.87, "dimensions_of_bonding": 3, "is_polar": false, "nearest_neighbours_Å": {"S–O": 1.48, "Sb–F": 1.94, "K–F": 2.68}, "neighbours": {"K1": "8 F at 2.75 to 3.17 Å and 2 O at 2.79 and 3.05 Å [1 more F at 3.51 Å]", "K2": "6 F (5 at 2.68 to 2.82 and 1 at 3.26 Å) and 3 O (1 at 2.88, 1 at 2.95 and 1 at 3.07 Å) [1 more F at 3.71 Å]", "Sb1": "4 F (3 at 1.95 to 1.98 and 1 at 2.82 Å) and 2 O at 2.53 Å [SbF₃ trigonal pyramid]", "Sb2": "3 F (1 at 1.94, 1 at 1.98 and 1 at 2.00 Å) and 2 O at 2.39 and 2.57 Å", "S": "4 O (3 at 1.48 and 1 at 1.49 Å)", "O1, O2 and O4": "1 S at 1.48 to 1.49 Å, 1 Sb at 2.39 to 2.57 Å and 1 K at 2.79 to 3.05 Å", "O3": "1 S at 1.48 Å, 1 Sb at 2.53 Å (S–O–Sb 123°) and 2 K at 2.95 and 3.07 Å", "F1": "2 Sb at 1.98 and 2.82 Å and 2 K at 2.79 and 3.26 Å", "F2 and F4": "1 Sb at 1.98 to 2.00 Å and 3 K at 2.75 to 3.17 Å", "F3, F5 and F6": "1 Sb at 1.94 to 1.97 Å and 2 K at 2.68 to 2.86 Å"}, "shortest_distances_of_other_pairs_Å": {"K–S": 3.51, "K–Sb": 3.65}, "lowest_mixture_of_other_formulas": [{"formula": "K2Sb(SO4)F3", "space_group": "P2_12_12_1", "share_of_atoms": 0.6, "formation_energy_eV_per_atom": -2.232, "structure_is_from": "the Materials Project"}, {"formula": "KSb4F13", "space_group": "I-4", "share_of_atoms": 0.327, "formation_energy_eV_per_atom": -2.587, "structure_is_from": "the Materials Project"}, {"formula": "KSb(SO4)2", "space_group": "P2_1/c", "share_of_atoms": 0.073, "formation_energy_eV_per_atom": -1.614, "structure_is_from": "the Materials Project"}], "energy_above_that_mixture_meV_per_atom": -4}, "measured": ["Measured at an unlisted temperature: a = 9.225 Å, b = 5.632 Å, c = 19.379 Å and β = 103.14° (Bourgault et al., Journal of Solid State Chemistry, 1981; COD 1008122). The relaxed volume is 0.5% smaller. In the measured cell, the relaxed fractional coordinates put every atom within 0.16 Å of its measured place.", "Measured: density 3.56 g/cm³ (monoclinic, measured density).", "Measured: volume 16.34 Å³/atom (diffraction)."], "structure": {"cell": {"a": 9.146, "b": 5.725, "c": 19.16, "beta": 103.51}, "sites": [["K", "4e", 0.0212, 0.2457, 0.4273], ["K", "4e", 0.3582, 0.2409, 0.1738], ["Sb", "4e", 0.1756, 0.7524, 0.7787], ["Sb", "4e", 0.3142, 0.7208, 0.5006], ["S", "4e", 0.3666, 0.2266, 0.3779], ["O", "4e", 0.2322, 0.1271, 0.8502], ["O", "4e", 0.3531, 0.1216, 0.4468], ["O", "4e", 0.38, 0.0441, 0.3249], ["O", "4e", 0.4956, 0.6243, 0.6079], ["F", "4e", 0.0703, 0.5232, 0.2051], ["F", "4e", 0.1024, 0.716, 0.9468], ["F", "4e", 0.1367, 0.5339, 0.6968], ["F", "4e", 0.2098, 0.0194, 0.045], ["F", "4e", 0.2644, 0.555, 0.0671], ["F", "4e", 0.355, 0.6451, 0.249]], "relaxed_in": "r²SCAN", "before_relaxation": {"source": "a measured one from the Crystallography Open Database", "space_group": "P2_1/c", "cell": {"a": 9.225, "b": 5.632, "c": 19.379, "beta": 103.14}, "sites": [["K", "4e", 0.0196, 0.2483, 0.4251], ["K", "4e", 0.361, 0.2483, 0.173], ["Sb", "4e", 0.1769, 0.7414, 0.778], ["Sb", "4e", 0.314, 0.7199, 0.5005], ["S", "4e", 0.3697, 0.2379, 0.3779], ["O", "4e", 0.24, 0.112, 0.8564], ["O", "4e", 0.362, 0.12, 0.4438], ["O", "4e", 0.376, 0.066, 0.3222], ["O", "4e", 0.4942, 0.616, 0.6083], ["F", "4e", 0.0702, 0.528, 0.2088], ["F", "4e", 0.1104, 0.715, 0.9452], ["F", "4e", 0.1375, 0.528, 0.6965], ["F", "4e", 0.2069, 0.02, 0.0425], ["F", "4e", 0.2607, 0.556, 0.0647], ["F", "4e", 0.3519, 0.655, 0.249]]}}, "notes_on_the_results": {"notes": ["DFT reaches this structure both by itself and after a learned potential has taken the relaxation's first steps. No distortion of lower symmetry was looked for, except any that an order of spins or orbitals brings, so the crystal may be unstable against one.", "Through its 2 O and 4 F, Sb1 shares corners with 2 Sb (Sb–F–Sb 123°) and 2 S. Through its 2 O and 3 F, Sb2 shares corners with 2 S. Through its 4 O, S shares corners with 4 Sb. That count leaves out K.", "The formation energy is relative to bcc K, rhombohedral Sb, orthorhombic S₈, O₂ molecules and F₂ molecules.", "The relaxed crystal is itself among the listed phases, one from the Materials Project, and the Materials Project or the COD lists a sample in its space group.", "No moments survive from a start with parallel spins.", "The band gap is direct, at Γ. The valence bands are as high at the zone-boundary point k = (0.5, 0, 0), to within 0.01 eV. Here k is in the reciprocal axes of the conventional cell."]}, "run_times": {"relaxation_and_ground_state": ["The learned potential PET-MAD, first guess at the structure, which DFT may not use (60 atoms): 18 s on 4 vCPUs (Intel Xeon).", "r²SCAN single point, 4 runs (60 atoms): from 10 s (8 k-points) to 28 s (40 k-points) on 16 vCPUs (AMD EPYC), summing to 73 s.", "r²SCAN relaxation, 2 runs (60 atoms): 21 s (8 k-points, 8 steps) and 34 s (12 k-points, 10 steps) on 16 vCPUs (AMD EPYC).", "r²SCAN single point with band energies, 2 runs (60 atoms, 12 k-points): 26 s (bands at 20 k-points) and 44 s (bands at 57 k-points) on 16 vCPUs (AMD EPYC).", "r²SCAN+SOC single point with band energies (60 atoms, 8 k-points, bands at 12 k-points): 58 s on 16 vCPUs (AMD EPYC).", "Together these used 69 vCPU-minutes."]}}